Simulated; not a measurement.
{"formula": "Fe4CoRhSi2", "space_group": "P-4m2", "property": "optical response and colour of a metal", "method": {"name": "r²SCAN", "program": "dft", "known_error": "In our tests on 21 metals, its reflectance near 633 nm missed the measured one by 4 percentage points in the median, but by 19 to 28 in copper, TiN and AuAl₂, and in an earlier test by 38 in VN."}, "notes": ["The spectrum is that of independent particles, without local fields or spin–orbit coupling. The free electrons' damping isn't calculated, but taken as 0.1 eV. The transitions between bands are smeared by 0.1 eV, and their lifetimes, which would smooth peaks and dips, are left out.", "A reflectance is a flat surface's at normal incidence, and the colour is that of its mirror reflection in daylight. They and ε are means over polarisations. The film is free-standing and has that mean ε, and the sunlight is AM1.5G. The sphere is far smaller than the wavelength, and a value for a range is a mean over photon energy.", "These are the figures of the magnetic order that is given, and can change much with that order. The plasma energy and colour can be far off if the moments are false.", "The lowest plasmon is taken as the first energy at which ε₁ rises through zero with an ε₂ under 2, or under 5 if that zero is sharp. The strongest peak of energy loss can lie far higher. Over 8 eV ε₁ often grazes zero, so the plasmon can be many eV wide, and another zero could have counted. Its energy hasn't been tested against measurement.", "The remaining notes are on the crystal's structure and ground state.", "r²SCAN puts the magnetic metals Cr, Fe and Co too low in energy beside many of their compounds, so one that has been made can seem unstable, most of all where that element is among its competing phases.", "r²SCAN can give a metal moments that are too large, or that the real one lacks, and can choose the wrong order."], "values": {"unscreened_plasma_energy_of_free_electrons_eV": 4.41, "polarisation_of_plasmon_and_onset": "none, as they are those of the mean ε", "lowest_plasmon_eV": 21.17, "interband_onset_eV": null, "reflectance_percent": {"450 nm": 54, "550 nm": 57, "633 nm": 61, "650 nm": 61}, "permittivity_at_633_nm": {"ε1": -1.0, "ε2": 31}, "interband_ε2": {"0.5 eV": 33, "0.75 eV": 18, "1 eV": 14, "1.25 eV": 23, "1.5 eV": 28, "2 eV": 29, "3 eV": 13, "5 eV": 8.4}, "plasmonic_quality_−ε1/ε2_at_633_nm": 0.03, "colour_CIELAB": {"L*": 81, "a*": 0, "b*": 4, "C*": 4}, "sunlight_absorbed_by_an_opaque_piece_percent": 43, "daylight_through_a_10_nm_film_percent": 18, "width_of_hyperbolic_range_eV": 0.0, "absorption_of_a_small_sphere_in_water_um2_per_um3": {"400 to 700 nm": 14, "700 to 1350 nm": 4.2}, "mean_interband_ε2_from_800_to_2500_nm": 21}, "structure": {"cell": {"a": 3.996, "c": 5.708}, "sites": [["Fe", "1a", 0, 0, 0], ["Fe", "1c", 0.5, 0.5, 0.5], ["Fe", "2g", 0, 0.5, 0.2356], ["Co", "1b", 0.5, 0.5, 0], ["Rh", "1d", 0, 0, 0.5], ["Si", "2g", 0, 0.5, 0.7565]], "relaxed_in": "r²SCAN", "starting_structure": "a calculated one from the Open Quantum Materials Database"}, "ground_state": {"method": "r²SCAN", "program": "dft", "energy_above_hull_meV_per_atom": 38, "magnetic_order": "ferromagnetic"}, "notes_on_the_results": {"notes": ["The mean ε₁ first rises through zero at 0.93 eV, but with an ε₂ of 16 that is too damped to count as a plasmon. The lowest zero that is sharp, or has little loss, is the plasmon at 21.17 eV.", "Up to 8 eV, the mean ε₂ of the transitions between bands has a local peak of 34 at 1.8 eV. It is already over 1 at 0.3 eV, the lowest energy that is looked at, so no onset is given. A clear window, in which it stays under 1 just above the plasmon, is looked for only where the plasmon lies under 5 eV.", "The absorption of a small sphere of it in water has no strong, clear peak between 0.5 and 5 eV, but rises to 53 μm² per μm³ by 5 eV. The sphere's plasmon needs ε₁ near −3.5 and a small ε₂.", "From 7.27 eV to 7.61 eV, ε₁ is negative for one polarisation and positive for another, and that is the widest of several such stretches. But to count as hyperbolic it has to be larger in size than ε₂ in both, and no such range is 0.05 eV wide. Within that stretch it comes nearest at 7.48 eV, where ε is −0.47 + 6.7i across c and 0.40 + 7.0i along c."]}, "run_times": {"this_property": ["r²SCAN single point with independent-particle optics (8 atoms, 972 k-points, 486-point k-mesh for the optics, 123 bands, k·p interpolation between the k-points, spin-polarised): 2.9 min on 4 vCPUs (AMD EPYC)."]}}